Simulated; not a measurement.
{"formula": "La4YSe5", "space_group": "I4/mmm", "property": "relaxed structure and formation energy", "method": {"name": "r²SCAN+rVV10", "program": "dft"}, "notes": ["A learned potential took the relaxation's first steps, and DFT finished it. No distortion of lower symmetry was looked for, except any that an order of spins or orbitals brings, so the crystal may be unstable against one.", "The hull is built from a list of measured and predicted phases of these elements, in the same method. Most of those were relaxed by a learned potential and then loosely by DFT, which in a few left the potential's cell as it was.", "In our tests the cohesive energies of 22 transition metals missed by 0.4 eV per atom on average, and a compound carries its elements' errors in proportion.", "The states at the Fermi level are averaged over about 0.1 eV.", "A label such as La1 counts that element's sites, in the structure's order.", "The formation energy is relative to double hcp La, hcp Y (ferromagnetic in r²SCAN+rVV10, unlike the real metal; the moments lower that metal by about 40 meV per Y atom) and trigonal Se."], "values": {"formation_energy_eV_per_atom": -2.21, "energy_above_hull_meV_per_atom": 20, "cohesive_energy_eV_per_atom": 5.69, "band_gap_eV": 0.0, "states_at_fermi_level_per_eV_per_atom": 0.6, "unenhanced_sommerfeld_coefficient_mJ_per_K2_per_mol_of_atoms": 1.41, "density_g_per_cm3": 6.33, "volume_Å3_per_atom": 27.25, "magnetic_order": "none", "dimensions_of_bonding": 3, "is_polar": false, "nearest_neighbours_Å": {"Y–Se": 2.87, "La–Se": 3.01}, "neighbours": {"La1": "6 Se (4 at 3.01, 1 at 3.05 and 1 at 3.06 Å) [LaSe₆ octahedron]", "La2": "6 Se (5 at 3.01 and 1 at 3.03 Å) [LaSe₆ octahedron]", "Y": "6 Se (2 at 2.87 and 4 at 3.01 Å) [YSe₆ octahedron]", "Se1": "4 Y at 3.01 Å and 2 La at 3.01 Å", "Se2": "1 Y at 2.87 Å and 5 La (4 at 3.01 and 1 at 3.06 Å)", "Se3": "6 La (4 at 3.01, 1 at 3.03 and 1 at 3.05 Å)"}, "lowest_mixture_of_other_formulas": [{"formula": "LaSe", "space_group": "Fm-3m", "share_of_atoms": 0.6, "formation_energy_eV_per_atom": -2.274, "structure_is_from": "the Materials Project"}, {"formula": "LaYSe2", "space_group": "R-3m", "share_of_atoms": 0.4, "formation_energy_eV_per_atom": -2.164, "structure_is_by_analogy": true}], "energy_above_that_mixture_meV_per_atom": 20}, "structure": {"cell": {"a": 4.258, "c": 30.062}, "sites": [["La", "4e", 0, 0, 0.1974], ["La", "4e", 0, 0, 0.3997], ["Y", "2a", 0, 0, 0], ["Se", "2b", 0, 0, 0.5], ["Se", "4e", 0, 0, 0.0955], ["Se", "4e", 0, 0, 0.2988]], "relaxed_in": "r²SCAN+rVV10", "before_relaxation": {"source": "a calculated one from the Alexandria database", "space_group": "I4/mmm", "cell": {"a": 4.272, "c": 30.218}, "sites": [["La", "4e", 0, 0, 0.1979], ["La", "4e", 0, 0, 0.4001], ["Y", "2a", 0, 0, 0], ["Se", "2b", 0, 0, 0.5], ["Se", "4e", 0, 0, 0.096], ["Se", "4e", 0, 0, 0.2991]]}}, "notes_on_the_results": {"notes": ["Through its 6 Se, La1 shares edges with 12 La, and corners with 5 La (La–Se–La 176 to 180°) and 1 Y. Through its 6 Se, La2 shares edges with 8 La and 4 Y, and corners with 6 La (La–Se–La 175 to 180°). Through its 6 Se, Y shares edges with 8 La and 4 Y, and corners with 2 La and 4 Y (Y–Se–Y 180°).", "Another structure of this formula, one from Alexandria in space group I4/m, lies 7 meV per atom below the crystal. That structure has a formation energy of −2.217 eV per atom and 27.2 Å³ per atom, and is listed with 10 atoms in its primitive cell. On its own mesh of k-points, that structure's gap is zero in r²SCAN+rVV10.", "No lower state came from starting with parallel spins."], "on_the_method": {"known_error": "On compounds with a large volume per atom in our tests, it missed measured formation enthalpies by 0.06 eV per atom and volumes by 1.7% on average. Its competing phases and elements may have used any of our builds. Put on one zero, their energies agreed within 0.13 meV per atom in nine of ten, but about one magnetic run in fifty ended in another state."}}, "run_times": {"relaxation_and_ground_state": ["The learned potential PET-MAD, first guess at the structure, which DFT may not use (10 atoms): 12 s on 4 vCPUs (AMD EPYC).", "r²SCAN+rVV10 single point, 5 runs (10 atoms): from 9 s (128 k-points, light settings) to 20 s (128 k-points, spin-polarised, light settings) on 4 vCPUs (AMD EPYC), summing to 83 s.", "r²SCAN+rVV10 relaxation, 2 runs (10 atoms): 11 s (144 k-points, 4 steps) and 34 s (324 k-points, 5 steps) on 16 vCPUs (AMD EPYC).", "r²SCAN+rVV10 single point with band energies (10 atoms, 243 k-points, bands at 106 k-points): 12 s on 16 vCPUs (AMD EPYC).", "Together these used 22 vCPU-minutes."]}}